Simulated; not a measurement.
{"formula": "La2Rh4AuSb3", "space_group": "P-4m2", "property": "Mössbauer parameters", "of": {"nucleus": "197Au"}, "method": {"name": "r²SCAN", "program": "dft", "known_error": "Those of linear gold(I) were 11 to 38% too small, and those of square-planar gold(III) up to 1.9 mm/s off, most of all where the measured one is near zero."}, "notes": ["Spin–orbit coupling is left out, which can move the gradients at and beside Au and Sb. In our tests it moved some heavy elements' by next to nothing, and Bi's in Bi₂Se₃ by over half.", "The line was fitted to shifts from −1.47 to +2.45 mm/s, so one outside that range may be further off."], "values": {"sites": {"Au": {"isomer_shift_mm_per_s": null, "quadrupole_splitting_mm_per_s": 0.7, "Vzz_1e21_V_per_m2": 6.59, "asymmetry": 0, "Vzz_axis": "along c"}}}, "structure": {"cell": {"a": 4.418, "c": 10.926}, "sites": [["La", "2g", 0, 0.5, 0.2614], ["Rh", "1a", 0, 0, 0], ["Rh", "1b", 0.5, 0.5, 0], ["Rh", "2g", 0, 0.5, 0.6371], ["Au", "1c", 0.5, 0.5, 0.5], ["Sb", "1d", 0, 0, 0.5], ["Sb", "2g", 0, 0.5, 0.8687]], "relaxed_in": "r²SCAN", "starting_structure": "a calculated one from the Alexandria database"}, "ground_state": {"method": "r²SCAN", "program": "dft", "energy_above_hull_meV_per_atom": 12, "magnetic_order": "none"}, "notes_on_the_results": {"notes": ["The parameters are for atoms at rest. Velocities are for the γ ray of 77.3 keV. The splitting has the sign of eQVzz, for the ground level's tabulated quadrupole moment Q of +547 mb (Stone, IAEA, INDC(NDS)-0833, 2021).", "At Au the isomer shift comes out as +2.80 mm/s.", "By Löwdin's projections in the DFT code, Au's d orbitals hold 9.66 electrons, and dxy + dx²−y² − (dxz + dyz)/2 − dz² is 0.00, with z along the axis of Vzz. These counts move charge from anions to cations, so they compare only between sites with like neighbours, and to about 0.03 electron. A positive imbalance makes Vzz more positive, but uneven p orbitals, which aren't counted, often outweigh it.", "The isomer shift is against a source in Pt, from the density at the nucleus by a straight line that is fitted to the measured shifts of 12 sites. It misses those by nearly a fifth of their range, so the shift isn't given as a value."]}, "run_times": {"this_property": ["r²SCAN single point with electric field gradients (10 atoms, 1,960 k-points): 2.5 min on 4 vCPUs (Intel Xeon).", "r²SCAN single point with electric field gradients on a coarser k-mesh as a check (10 atoms, 800 k-points): 86 s on 4 vCPUs (Intel Xeon).", "r²SCAN single point (10 atoms, 384 k-points): 39 s on 4 vCPUs (AMD EPYC).", "Together these used 18 vCPU-minutes."]}}